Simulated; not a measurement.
{"material": "amorphous SiO₂/largely crystalline HfO₂ with an oxide layer of 75% Pm and 25% Mg", "family": "dipole layers between amorphous silica and largely crystalline hafnia", "design": {"dopant": "Pm", "codopant": "Mg", "share": 25}, "added_cations_1e14_per_cm2": {"Mg": 1.81, "Pm": 5.44}, "method": "Learned potentials made this structure. NEP89 quenched the two films, and PET-MAD relaxed them, and then, with every mass set to 25 u, melted the middle of the stack at 5000 K, held it at 3200 K for 4.5 ps, cooled it to 1400 K in 9 ps and then to 100 K, and relaxed it. r²SCAN in our DFT code at 500 eV (PAW, Γ point, dipole correction) then relaxed it for up to 12 steps, towards 0.12 eV/Å. Atoms tagged 0 stayed where the potentials put them, and those tagged 2 moved as one body. The undoped stacks' and crystalline oxides' values were calculated beforehand in our DFT code, with the same PAW files. A threshold shift is the vacuum step of a blank, which is the same stack with a layer of HfO₂, less this stack's. The learned potential is poor for open 4f shells, so it melted La in place of Pm, and only the DFT relaxation tells the two apart. There Pm is trivalent, with its 4f electrons held in the core, so their levels are left out of the gap.", "check_against_measurements": "This method missed its check: for six elements, differences between mean shifts were 0.32 V off, where 0.25 was allowed and predicting no change gives 0.44. That supports a large change's direction, and not its size. The other quantities are unchecked. No measured shift was compared for Pm.", "limits": "There is no silicon channel, gate metal or fixed charge, and the layer was put at the interface by hand. The potentials have no explicit long-range electrostatics. PET-MAD's energies favour large dipoles more than r²SCAN's do, so it probably exaggerates differences between layers. The slab's free faces can set its gap. The melt's height is fixed by an assumed volume for each oxide, which the added thickness mostly repeats.", "note": "This is one small glass. Its step scatters from glass to glass by 0.6 to 1.2 V, depending on the layer, so only the mean of many is a prediction. A state's shares are as our DFT code divides it among the atoms, and another division would give other shares.", "caution": "Some of these results are doubtful; see the notes after them.", "zero_of_the_shifts": "The blank only adds HfO₂ to HfO₂, which should shift nothing, yet its vacuum step lies 0.26 ± 0.05 V from that of the stack with no layer, for an unknown cause. So the zero of these shifts is unsure by about that much, and those from the blank were mostly more negative than the measured ones.", "threshold_shift_of_all_cells_V": {"mean": -0.619, "standard_error": 0.078, "cells": 128, "mean_from_the_stack_with_no_layer": -0.355}, "r2SCAN": {"vacuum_step_hafnia_less_silica_eV": -0.868, "slab_gap_eV": 4.283, "highest_filled_state_shares": {"O": 0.96, "Si": 0.02, "Hf": 0.01, "Mg": 0.0, "Pm": 0.01}, "lowest_empty_state_shares": {"O": 0.42, "Si": 0.0, "Hf": 0.56, "Mg": 0.0, "Pm": 0.01}, "threshold_shift_V": -0.13, "largest_force_left_eV_per_angstrom": 0.328, "dopants": {"Mg": {"effective_coordination_number": 4.19, "oxygen_bond_angstrom": 2.027, "share_of_its_oxygens_on_Si": 0.33, "share_of_its_oxygens_on_Hf": 0.67}, "Pm": {"effective_coordination_number": 5.39, "oxygen_bond_angstrom": 2.385, "share_of_its_oxygens_on_Si": 0.5, "share_of_its_oxygens_on_Hf": 0.5}}, "Si_O_Si_bridges": 42, "oxygens_on_one_Si": 12, "O_O_bonds": 0}, "structure_from_the_learned_potentials": {"cell_angstrom": [10.5, 10.5, 29.0], "elements": "O O Si Si Si Si O Si O O O Si O O O O O O O O Si Si Si Si O O O O O O O Si O O O O O O Si O Si O O O Si Si Si Si O O Si Si Si O O O Si O O O O O O Si Si Si O O O O O O Hf O O O Hf O Hf O O Hf Hf O Hf O O O O Hf O Hf Hf O O O O O O O O O O O O O O O O Hf O O Hf Hf O Hf O O O O Hf Hf Hf O Hf Hf Hf Hf O O O O O O Hf O O O O Hf Hf O O Hf Mg O O O Pm O O O Pm Mg Pm Pm Pm O O O O O Pm", "tags": "0100001111100111010100100100001000100110110110111110111110110001001100001121112222212221222111221122212121111112122221121212122112112221121121211111111111111111111", "positions_angstrom": [[1.488, 1.186, 6.887], [3.336, 1.489, 9.656], [5.208, 3.607, 6.231], [2.001, 6.512, 8.452], [0.108, 1.765, 7.582], [2.524, 10.424, 6.661], [8.771, 2.972, 11.41], [5.721, 1.642, 16.457], [10.418, 0.896, 11.621], [2.788, 1.155, 12.388], [3.294, 3.91, 13.992], [10.142, 4.735, 7.882], [2.964, 9.984, 8.18], [7.891, 8.287, 10.675], [4.672, 10.292, 10.583], [6.133, 3.102, 17.046], [0.076, 7.246, 5.088], [5.885, 7.164, 11.794], [6.92, 10.474, 6.1], [3.41, 8.361, 11.951], [5.449, 0.636, 6.434], [6.545, 5.991, 6.373], [5.409, 3.874, 11.166], [3.738, 6.014, 6.096], [5.057, 3.62, 7.848], [6.623, 3.898, 10.022], [7.717, 6.801, 5.617], [5.443, 2.107, 5.754], [2.614, 6.814, 5.264], [1.752, 9.341, 5.73], [2.148, 7.211, 9.9], [5.653, 4.68, 8.911], [9.348, 0.839, 7.072], [1.266, 7.563, 7.456], [3.945, 6.356, 13.389], [9.539, 5.99, 7.061], [3.376, 6.123, 7.681], [1.795, 9.834, 10.629], [9.093, 4.468, 10.773], [9.103, 8.836, 6.203], [3.865, 1.191, 11.188], [0.378, 1.466, 9.173], [10.342, 3.314, 7.101], [8.311, 0.974, 13.191], [4.562, 4.917, 13.866], [9.23, 7.217, 6.017], [0.488, 0.209, 10.217], [4.656, 7.679, 12.77], [4.501, 4.84, 10.119], [9.185, 4.403, 9.152], [8.779, 1.376, 11.729], [4.172, 0.146, 9.059], [2.013, 8.257, 11.139], [5.512, 5.137, 15.134], [8.106, 5.697, 11.246], [8.279, 7.41, 13.157], [7.498, 7.126, 11.752], [7.96, 9.428, 8.297], [10.007, 9.524, 9.744], [8.025, 0.469, 10.579], [6.523, 4.466, 5.805], [3.907, 4.44, 5.668], [3.986, 0.092, 5.914], [8.389, 9.552, 9.84], [1.427, 7.761, 5.839], [8.323, 10.082, 6.87], [5.598, 4.495, 12.626], [4.948, 2.361, 11.479], [5.176, 6.732, 5.906], [1.083, 5.178, 8.492], [6.45, 5.825, 8.024], [5.37, 0.556, 8.053], [7.652, 1.278, 19.731], [5.72, 5.484, 20.3], [7.567, 4.239, 22.09], [5.964, 2.668, 19.838], [5.95, 9.341, 18.191], [9.279, 5.565, 20.266], [7.568, 8.02, 23.469], [0.572, 6.773, 21.887], [4.067, 4.245, 22.099], [5.818, 5.356, 22.373], [4.065, 8.023, 23.475], [8.9, 7.915, 19.252], [5.818, 0.112, 22.382], [0.567, 4.244, 22.099], [9.317, 1.474, 23.862], [9.395, 9.983, 15.662], [2.316, 1.479, 23.869], [4.067, 2.775, 23.493], [5.817, 1.476, 23.859], [0.343, 7.244, 19.705], [7.513, 6.602, 19.823], [8.797, 2.498, 18.724], [2.317, 9.171, 23.906], [2.317, 3.924, 23.912], [1.835, 7.209, 16.182], [9.357, 4.352, 16.529], [9.314, 3.919, 23.911], [0.57, 9.498, 22.089], [4.06, 1.526, 21.906], [0.347, 5.337, 14.124], [2.316, 6.729, 23.852], [5.04, 0.756, 17.782], [7.566, 1.521, 21.904], [9.408, 0.414, 20.316], [0.78, 1.895, 14.498], [7.266, 5.347, 18.241], [7.005, 8.319, 16.796], [5.545, 4.216, 18.62], [0.779, 3.374, 19.436], [4.055, 6.774, 21.889], [9.053, 8.847, 17.252], [0.569, 8.021, 23.474], [5.819, 9.167, 23.901], [2.317, 0.117, 22.387], [7.567, 9.494, 22.083], [7.777, 10.338, 18.307], [4.041, 5.61, 18.279], [4.065, 9.498, 22.089], [2.201, 8.739, 17.249], [0.567, 2.774, 23.494], [4.264, 1.428, 19.746], [9.318, 6.724, 23.841], [0.521, 1.433, 19.546], [9.317, 5.355, 22.373], [2.317, 5.361, 22.378], [3.987, 7.047, 19.708], [5.782, 0.111, 20.185], [5.82, 3.921, 23.912], [1.764, 4.227, 16.669], [2.378, 0.661, 20.061], [5.815, 6.727, 23.84], [0.569, 1.526, 21.906], [7.567, 2.772, 23.49], [2.418, 5.608, 20.31], [4.601, 1.636, 15.345], [9.316, 9.164, 23.899], [0.528, 5.856, 18.316], [0.461, 5.715, 16.051], [9.319, 0.111, 22.382], [4.106, 8.52, 17.964], [7.565, 6.768, 21.885], [2.186, 4.531, 18.618], [9.511, 4.34, 18.638], [0.84, 8.004, 12.219], [0.386, 8.826, 18.152], [2.241, 10.095, 15.791], [2.558, 2.071, 16.079], [9.414, 7.125, 16.261], [7.051, 0.907, 15.927], [2.23, 8.011, 19.55], [9.308, 1.867, 16.234], [10.164, 6.509, 12.707], [7.474, 5.8, 15.913], [1.314, 10.221, 13.703], [1.368, 3.519, 12.891], [0.65, 1.266, 17.594], [5.946, 7.95, 19.645], [5.304, 8.716, 13.803], [3.628, 3.018, 18.637], [10.496, 4.906, 11.462], [7.289, 9.684, 14.302]]}, "structure_after_r2SCAN": {"cell_angstrom": [10.5, 10.5, 29.0], "elements": "O O Si Si Si Si O Si O O O Si O O O O O O O O Si Si Si Si O O O O O O O Si O O O O O O Si O Si O O O Si Si Si Si O O Si Si Si O O O Si O O O O O O Si Si Si O O O O O O Hf O O O Hf O Hf O O Hf Hf O Hf O O O O Hf O Hf Hf O O O O O O O O O O O O O O O O Hf O O Hf Hf O Hf O O O O Hf Hf Hf O Hf Hf Hf Hf O O O O O O Hf O O O O Hf Hf O O Hf Mg O O O Pm O O O Pm Mg Pm Pm Pm O O O O O Pm", "tags": "0100001111100111010100100100001000100110110110111110111110110001001100001121112222212221222111221122212121111112122221121212122112112221121121211111111111111111111", "positions_angstrom": [[1.488, 1.186, 6.887], [3.406, 1.535, 9.629], [5.208, 3.607, 6.231], [2.001, 6.512, 8.452], [0.108, 1.765, 7.582], [2.524, 10.424, 6.661], [8.844, 3.032, 11.379], [6.157, 1.71, 16.016], [10.507, 0.916, 11.557], [2.851, 1.294, 12.32], [3.554, 4.017, 13.767], [10.142, 4.735, 7.882], [2.964, 9.984, 8.18], [8.089, 8.434, 10.811], [4.702, 10.313, 10.575], [7.017, 2.957, 16.646], [0.076, 7.246, 5.088], [6.006, 7.154, 11.592], [6.92, 10.474, 6.1], [3.533, 8.246, 11.848], [5.449, 0.636, 6.434], [6.545, 5.991, 6.373], [5.543, 3.889, 11.162], [3.738, 6.014, 6.096], [5.057, 3.62, 7.848], [6.688, 3.917, 9.966], [7.717, 6.801, 5.617], [5.443, 2.107, 5.754], [2.614, 6.814, 5.264], [1.752, 9.341, 5.73], [2.116, 7.224, 9.893], [5.653, 4.68, 8.911], [9.348, 0.839, 7.072], [1.266, 7.563, 7.456], [4.375, 6.464, 13.511], [9.539, 5.99, 7.061], [3.376, 6.123, 7.681], [1.908, 9.881, 10.595], [9.197, 4.474, 10.693], [9.103, 8.836, 6.203], [3.959, 1.25, 11.161], [0.434, 1.511, 9.16], [10.342, 3.314, 7.101], [8.413, 1.032, 13.078], [4.9, 4.951, 13.871], [9.23, 7.217, 6.017], [0.592, 0.233, 10.168], [4.866, 7.74, 12.65], [4.553, 4.836, 10.158], [9.16, 4.359, 9.088], [8.888, 1.436, 11.636], [4.172, 0.146, 9.059], [2.105, 8.308, 11.116], [5.919, 5.056, 15.126], [8.275, 5.772, 11.091], [8.339, 7.255, 13.147], [7.607, 7.125, 11.676], [7.96, 9.428, 8.297], [10.116, 9.563, 9.634], [8.156, 0.575, 10.442], [6.523, 4.466, 5.805], [3.907, 4.44, 5.668], [3.986, 0.092, 5.914], [8.501, 9.615, 9.799], [1.427, 7.761, 5.839], [8.323, 10.082, 6.87], [5.892, 4.536, 12.579], [5.082, 2.379, 11.459], [5.176, 6.732, 5.906], [1.083, 5.178, 8.492], [6.45, 5.825, 8.024], [5.37, 0.556, 8.053], [8.195, 1.449, 19.188], [6.298, 5.605, 19.689], [8.14, 4.39, 21.51], [6.499, 2.853, 19.268], [6.523, 9.511, 17.59], [9.834, 5.686, 19.694], [8.141, 8.171, 22.889], [1.145, 6.924, 21.308], [4.64, 4.395, 21.52], [6.391, 5.506, 21.793], [4.638, 8.173, 22.895], [9.498, 8.038, 18.693], [6.391, 0.262, 21.802], [1.14, 4.394, 21.519], [9.89, 1.625, 23.282], [9.954, 10.116, 15.113], [2.889, 1.629, 23.289], [4.64, 2.925, 22.913], [6.39, 1.627, 23.28], [0.971, 7.404, 19.158], [8.088, 6.726, 19.238], [9.403, 2.669, 18.261], [2.89, 9.322, 23.326], [2.89, 4.074, 23.332], [2.354, 7.376, 15.649], [9.838, 4.474, 16.015], [9.887, 4.07, 23.331], [1.143, 9.648, 21.51], [4.633, 1.676, 21.326], [0.8, 5.43, 13.714], [2.889, 6.879, 23.273], [5.427, 0.84, 17.298], [8.139, 1.672, 21.324], [9.952, 0.549, 19.758], [0.925, 2.12, 14.213], [7.788, 5.538, 17.615], [7.607, 8.412, 16.217], [6.134, 4.348, 17.94], [1.411, 3.503, 18.923], [4.628, 6.924, 21.309], [9.65, 8.977, 16.754], [1.142, 8.172, 22.894], [6.392, 9.318, 23.321], [2.89, 0.268, 21.807], [8.14, 9.644, 21.503], [8.392, 10.507, 17.745], [4.604, 5.747, 17.724], [4.639, 9.649, 21.51], [2.818, 8.866, 16.728], [1.14, 2.925, 22.914], [4.817, 1.603, 19.176], [9.892, 6.875, 23.261], [1.055, 1.578, 18.992], [9.89, 5.505, 21.793], [2.89, 5.512, 21.798], [4.615, 7.186, 19.116], [6.359, 0.278, 19.607], [6.393, 4.071, 23.332], [2.246, 4.336, 16.197], [2.927, 0.824, 19.482], [6.388, 6.878, 23.26], [1.142, 1.677, 21.327], [8.14, 2.923, 22.91], [2.972, 5.803, 19.744], [5.036, 2.066, 14.982], [9.889, 9.315, 23.319], [1.109, 5.998, 17.797], [1.013, 5.863, 15.605], [9.892, 0.262, 21.802], [4.745, 8.603, 17.353], [8.139, 6.918, 21.306], [2.792, 4.658, 18.084], [10.164, 4.467, 18.113], [0.907, 8.164, 12.189], [0.982, 9.0, 17.625], [2.664, 10.318, 15.364], [2.916, 2.211, 15.559], [9.968, 7.253, 15.768], [7.273, 0.649, 15.538], [2.854, 8.177, 18.932], [9.601, 2.016, 15.877], [10.376, 6.536, 12.451], [8.062, 5.942, 15.393], [1.258, 10.36, 13.612], [1.629, 3.596, 12.642], [1.039, 1.471, 17.037], [6.567, 8.113, 19.044], [5.572, 8.91, 13.48], [4.219, 3.152, 17.98], [10.641, 4.891, 11.27], [7.619, 9.59, 13.997]]}, "notes_on_the_results": {"known_limit": "Where our DFT code holds a lanthanide's 4f shell in the core, it uses pslibrary's PAW files with an added f projector. That projector was set by agreement with VASP, so a repeat in VASP isn't wholly independent. "}, "run_times": ["melt and quench of 2 cells with the learned potential PET-MAD, 64 runs (163 atoms): 2,687 to 6,973 s each on 4 vCPUs (AMD EPYC, Intel Xeon).", "r²SCAN relaxation in our DFT code, 128 runs (163 atoms): 160 to 1,145 s each on 16 vCPUs (AMD EPYC, Intel Xeon).", "HSE06 single point in our DFT code, 4 runs (163 atoms): 549 to 961 s each on 16 vCPUs (AMD EPYC, Intel Xeon)."]}